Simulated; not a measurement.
{"formula": "Sc4TcTl3", "space_group": "P4/mmm", "property": "electric field gradients and quadrupole couplings", "method": {"name": "r²SCAN", "program": "dft", "known_error": "In our tests on 74 crystals, none a known magnet or with a U, 83 quadrupole couplings lay typically 10% from the measured ones, but small ones can be far off, and in four salts with nearly degenerate d orbitals Fe's Mössbauer splittings were mostly 1.6 to 3 times too large."}, "notes": ["The gradients are for atoms at rest. Vzz is the tensor's principal value of largest size. A coupling is the size of eQVzz/h, for the isotope's tabulated quadrupole moment Q (Stone, IAEA, INDC(NDS)-0833, 2021). A site's number counts its element's sites in the structure's order.", "Spin–orbit coupling is left out, which can move the gradients at and beside Tl. In our tests it moved some heavy elements' by next to nothing, and Bi's in Bi₂Se₃ by over half.", "We haven't compared a gradient at Tl1 and Tl2 with measurement, so the known error doesn't cover it.", "The gradients are those of the magnetic state, whose order, uneven filling of the orbitals or slight distortion can give a site a gradient or an asymmetry that the structure's symmetry forbids. Where it makes a site's atoms differ, the largest is given. An NQR line leaves out the hyperfine field of that order, which would split it."], "caution": "The crystal's structure or ground state is in some doubt; see the notes after the results.", "values": {"sites": {"Sc1": {"Vzz_1e21_V_per_m2": 1.87, "asymmetry": 0.0, "Vzz_axis": "along c (towards a neighbouring Sc)", "isotope": "45Sc", "quadrupole_coupling_size_MHz": 9.96, "highest_NQR_line_MHz": 2.13}, "Sc2": {"Vzz_1e21_V_per_m2": 0.75, "asymmetry": 0.0, "Vzz_axis": "along c", "isotope": "45Sc", "quadrupole_coupling_size_MHz": 4.0, "highest_NQR_line_MHz": 0.856}, "Tc": {"Vzz_1e21_V_per_m2": 9.81, "asymmetry": 0.0, "isotope": "99Tc", "quadrupole_coupling_size_MHz": 30.6, "highest_NQR_line_MHz": 5.1}, "Tl1": {"Vzz_1e21_V_per_m2": -26.2, "asymmetry": 0.0}, "Tl2": {"Vzz_1e21_V_per_m2": -22.2, "asymmetry": 0.0}}}, "structure": {"cell": {"a": 3.392, "c": 14.887}, "sites": [["Sc", "2g", 0, 0, 0.0982], ["Sc", "2g", 0, 0, 0.3636], ["Tc", "1c", 0.5, 0.5, 0], ["Tl", "1d", 0.5, 0.5, 0.5], ["Tl", "2h", 0.5, 0.5, 0.2288]], "relaxed_in": "r²SCAN", "starting_structure": "a calculated one from the Alexandria database"}, "ground_state": {"method": "r²SCAN", "program": "dft", "energy_above_hull_meV_per_atom": 0, "magnetic_order": "antiferromagnetic", "kind_of_order_is_decided_in_this_method": false}, "notes_on_the_results": {"notes": ["At Tc, Tl1 and Tl2, a coarser mesh of k-points may change the gradient by up to a quarter, or by 0.04 × 10²¹ V/m² where it is small.", "The remaining notes are on the crystal's structure and ground state.", "The magnetic order is undecided, since the lowest states are too close to rank with confidence. DFT often gives a metal weak moments that the real one lacks, so this one's may not be real."]}, "run_times": {"this_property": ["r²SCAN single point with electric field gradients, 2 runs (8 atoms, spin-polarised): 43 s (1,014 k-points) and 1.8 min (2,312 k-points) on 16 vCPUs (Intel Xeon)."]}}